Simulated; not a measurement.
{"formula": "TaSnSb", "space_group": "Fddd", "property": "electric field gradients and quadrupole couplings", "method": {"name": "r²SCAN", "program": "dft", "known_error": "In our tests on 74 crystals, 83 quadrupole couplings of various elements lay typically 10% from the measured ones, and within 25% four times in five, though small ones can be far off."}, "notes": ["The gradients are for atoms at rest. Vzz is the tensor's principal value of largest size. A coupling is the size of eQVzz/h, for the isotope's tabulated quadrupole moment Q (Stone, IAEA, INDC(NDS)-0833, 2021).", "Spin–orbit coupling is left out, which can move the gradients at and beside Ta, Sn and Sb. In our tests it moved some heavy elements' by next to nothing, and Bi's in Bi₂Se₃ by over half.", "The remaining notes are on the crystal's structure and ground state.", "r²SCAN puts grey tin, the reference for Sn, about 0.1 eV per atom too far below white tin, the metal (against the real difference in Mehl et al., arXiv:2010.07168). So a metal's formation energy can be about 0.1 eV too high for each Sn atom, as our fit to measured intermetallics also finds, with a wide scatter. That changes its energy above the hull only where elemental Sn is a competing phase."], "caution": "Some of these results are doubtful; see the notes after them.", "values": {"sites": {"Ta": {"Vzz_1e21_V_per_m2": -24.5, "asymmetry": 0.49, "isotope": "181Ta", "quadrupole_coupling_size_MHz": 1882, "highest_NQR_line_MHz": 393}, "Sn": {"Vzz_1e21_V_per_m2": -24.1, "asymmetry": 0.38}, "Sb": {"Vzz_1e21_V_per_m2": -13.0, "asymmetry": 0.96, "Vzz_axis": "at 90° to its shortest bond (to Sb)", "isotope": "121Sb", "quadrupole_coupling_size_MHz": 171, "highest_NQR_line_MHz": 45.5}}}, "structure": {"origin_choice": 2, "cell": {"a": 5.524, "b": 9.858, "c": 19.448}, "sites": [["Ta", "16g", 0.125, 0.125, 0.2515], ["Sn", "16f", 0.125, 0.2937, 0.125], ["Sb", "16g", 0.125, 0.125, 0.5504]], "relaxed_in": "r²SCAN", "starting_structure": "a calculated one from the Alexandria database"}, "ground_state": {"method": "r²SCAN", "program": "dft", "energy_above_hull_meV_per_atom": 55, "magnetic_order": "none"}, "notes_on_the_results": {"notes": ["By Löwdin's projections, Sb's p orbital along the axis of Vzz holds 1.17 electrons, and the two across it 1.07 each on average. These counts move charge from anions to cations, so they compare only between sites with like neighbours, and to about 0.03 electron. In our tests an imbalance of under 0.2 electron followed the gradient poorly.", "At Ta and Sn, a coarser mesh of k-points may change the gradient by up to a quarter, or by 0.04 × 10²¹ V/m² where it is small.", "Where the asymmetry is near 1, Vzz's sign and axis say little."]}, "run_times": {"this_property": ["r²SCAN single point with electric field gradients (12 atoms, 768 k-points): 16 s on 16 vCPUs (AMD EPYC).", "r²SCAN single point with electric field gradients (12 atoms, 324 k-points): 34 s on 4 vCPUs (AMD EPYC).", "r²SCAN single point (12 atoms, 324 k-points): 40 s on 4 vCPUs (AMD EPYC).", "Together these used 9.2 vCPU-minutes."]}}